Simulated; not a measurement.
{"formula": "ZnPd3O6", "space_group": "Cmmm", "property": "band gap under pressure", "method": {"name": "r²SCAN, from cells of slightly less and more volume with the shape and atoms relaxed, at 0 K", "program": "dft", "known_error": "In our tests of r²SCAN on nine mostly stiff crystals without moments, the gap's dE/d ln V was on average 1.0 eV from the measured one and its dE/dP 7 meV per GPa, though a soft crystal's error per GPa can be many times that."}, "notes": ["The remaining notes are on the crystal's structure and ground state.", "The gap of an oxide of Zn, Cd, In or tetravalent Sn in r²SCAN is often half the real one."], "caution": "Some of these results are doubtful; see the notes after them.", "values": {"gap_slope_with_pressure_meV_per_GPa": 3.0, "gap_slope_with_log_volume_eV": -0.6, "least_direct_gap_slope_with_log_volume_eV": -0.27, "hydrostatic_bulk_modulus_GPa": 202}, "structure": {"cell": {"a": 7.117, "b": 9.905, "c": 3.112}, "sites": [["Zn", "2a", 0, 0, 0], ["Pd", "2b", 0.5, 0, 0], ["Pd", "4f", 0.25, 0.25, 0.5], ["O", "4j", 0, 0.15, 0.5], ["O", "8p", 0.2085, 0.3731, 0]], "relaxed_in": "r²SCAN", "starting_structure": "a calculated one from the Open Quantum Materials Database"}, "ground_state": {"method": "r²SCAN", "program": "dft", "energy_above_hull_meV_per_atom": 0, "band_gap_eV": 0.29, "magnetic_order": "none"}, "notes_on_the_results": {"notes": ["With 1% less and more volume (steps of 0.01 in ln V), and the shape and atoms relaxed, the pressure changes by +2.06 and −1.97 GPa, which is a bulk modulus of 202 GPa. Each 1% of volume changes a by 0.35%, b by 0.27% and c by 0.39%.", "The r²SCAN gap changes by +6 meV when squeezed and by −6 meV when stretched, so dE/d ln V is −0.60 eV and dE/dP is 3.0 meV per GPa.", "The least direct gap changes by +3 meV when squeezed and by −3 meV when stretched, so its dE/d ln V is −0.27 eV and its dE/dP is 1.4 meV per GPa.", "A slope of under 1 eV in the volume is within the method's error, so even its sign is unsure."]}, "run_times": {"this_property": ["r²SCAN relaxation in a fixed cell, 6 runs (10 atoms, 360 k-points): from 6 s (1 step) to 22 s (4 steps) on 16 vCPUs, summing to 61 s.", "r²SCAN single point with band energies, 3 runs (10 atoms, 240 k-points): from 7 s to 8 s (both of those: bands at 187 k-points) on 16 vCPUs (AMD EPYC), summing to 23 s.", "Together these used 22 vCPU-minutes."]}}